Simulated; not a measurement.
{"formula": "Rb2MnGeI6", "space_group": "P1", "property": "refractive index and optical absorption", "method": {"name": "r²SCAN+U+rVV10 by independent particles, moved to HSE06's gap, without excitons, local fields, phonons or spin–orbit coupling", "program": "dft", "known_error": "We have no test on magnets, and in our tests on 54 other crystals with direct gaps over 1.2 eV, it missed the refractive index measured below the gap by 3% on average."}, "notes": ["In a magnet one shift for all transitions is crude, and those within an ion's own shell, which colour many such crystals, are missing. If p, d or f levels of I form a band edge, spin–orbit coupling mixes them, which can shrink the spread between polarisations.", "Spin–orbit coupling, which is left out, narrows the band gap by an estimated 0.11 eV, and may move the onsets by as much.", "The onsets share the error of HSE06's gap. We have no test on such magnets, and in our tests on 44 magnetic insulators of 3d metals HSE06 missed the measured gap by 0.7 eV on average.", "The remaining notes are on the crystal's structure and ground state.", "In our tests on five chlorides and bromides, the gap in r²SCAN with a U was up to 1.5 eV too narrow.", "With spin–orbit coupling a gap in r²SCAN+U+rVV10 is usually too narrow, so it needn't be nearer the real one than the gap without.", "r²SCAN+U+rVV10 can choose the wrong magnetic order, or give one to a crystal that really has none."], "caution": "The crystal's structure or ground state is in some doubt; see the notes after the results.", "structure": {"cell": {"a": 7.909, "b": 8.165, "c": 8.427, "alpha": 60.93, "beta": 78.71, "gamma": 62.92}, "sites": [["Rb", "1a", 0, 0, 0], ["Rb", "1a", 0.3685, 0.157, 0.3443], ["Mn", "1a", 0.579, 0.7472, 0.0007], ["Ge", "1a", 0.1186, 0.6012, 0.6375], ["I", "1a", 0.3997, 0.7311, 0.7742], ["I", "1a", 0.422, 0.5991, 0.3289], ["I", "1a", 0.5072, 0.1385, 0.9061], ["I", "1a", 0.8765, 0.0073, 0.4559], ["I", "1a", 0.9608, 0.515, 0.0059], ["I", "1a", 0.9431, 0.4416, 0.5442]], "relaxed_in": "r²SCAN+U+rVV10 (U = 1.7 eV on Mn)", "starting_structure": "a calculated one from the Alexandria database"}, "values": {"refractive_index_at_long_wavelengths": 2.04, "electronic_permittivity": 4.18, "refractive_index_at_589_nm": 2.16, "refractive_index_at_589_nm_by_polarisation": {"at 49° from a": 2.11, "at 13° from b": 2.14, "at 36° from c": 2.22}, "birefringence_at_long_wavelengths": 0.065, "birefringence_at_589_nm": 0.112, "abbe_number": 11, "onset_of_direct_absorption_at_1_per_μm_eV": 3.32, "onset_above_band_gap_eV": 0.2, "onset_of_direct_absorption_at_10_per_μm_eV": 3.42, "direct_absorption_at_589_nm_per_μm": 0, "efficiency_of_an_ideal_solar_cell_0.5_μm_thick_by_direct_absorption_percent": 2.0}, "ground_state": {"method": "r²SCAN+U+rVV10", "program": "dft", "energy_above_hull_meV_per_atom": 40, "magnetic_order": "antiferromagnetic"}, "notes_on_the_results": {"notes": ["Every transition is moved up by 0.48 eV, which makes the least direct gap 3.31 eV, as in HSE06. The band gap in HSE06 is 3.12 eV, and without phonons nothing is absorbed between the two.", "The transition across r²SCAN+U+rVV10's least direct gap is allowed: its Kane energy 2|p|²/m is 1.39 eV, as a mean over polarisations.", "Some polarisation reaches 1 per μm at 3.31 eV, and at 3.42 eV all of them do, a spread of 0.12 eV. The first polarisation lies at 47° from a and the last at 48° from b, 86° apart.", "Up to 10 eV, the mean ε₂, smoothed by 0.1 eV, has peaks of 2.6 at 3.5 eV, 5.2 at 4.7 eV and 5.3 at 7.5 eV.", "Sunlight (AM1.5G) offers 1.3 mA/cm² above the band gap of 3.12 eV, of which a film 500 nm thick on a mirror, with no reflection at its front, absorbs 0.8 by direct transitions. With only the radiative loss of a perfect absorber with that gap, a film's efficiency would be 2.0%.", "The remaining notes are on the crystal's structure and ground state.", "The spins lie 7.9 Å or more apart and hardly couple, so they would be paramagnetic at all but the lowest temperatures.", "The ground state's band edges weren't searched for again with spin–orbit coupling, so its gap with that may be too wide."]}, "run_times": {"this_property": ["HSE06 single point with band energies (20 atoms, 8 k-points, bands at 4 k-points, spin-polarised): 2.0 min on 32 vCPUs (Intel Xeon).", "PBEsol+U single point (20 atoms, 4 k-points, spin-polarised): 10 s on 4 vCPUs (Intel Xeon).", "HSE06 single point (20 atoms, 8 k-points, spin-polarised): 61 s on 32 vCPUs (Intel Xeon).", "r²SCAN+U+rVV10 single point with independent-particle optics (20 atoms, 60 k-points, 30-point k-mesh for the optics, 299 bands, k·p interpolation between the k-points, spin-polarised): 5.6 min on 16 vCPUs (Intel Xeon).", "r²SCAN+U+rVV10 single point with independent-particle optics (20 atoms, 60 k-points, 1 k-point for the optics, 64 empty bands, spin-polarised): 4.4 min on 16 vCPUs (Intel Xeon).", "Together these used 4.3 vCPU-hours."]}}